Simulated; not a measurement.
{"formula": "C9H10N4O4", "space_group": "P-1", "property": "electric field gradients and quadrupole couplings", "method": {"name": "r²SCAN+rVV10", "program": "dft", "known_error": "In our tests on 74 crystals, 83 quadrupole couplings of various elements lay typically 10% from the measured ones, and within 25% four times in five, though small ones can be far off."}, "notes": ["The gradients are for atoms at rest. Vzz is the tensor's principal value of largest size. A coupling is the size of eQVzz/h, for the isotope's tabulated quadrupole moment Q (Stone, IAEA, INDC(NDS)-0833, 2021). A site's number counts its element's sites in the structure's order.", "Our tests had no ²H, and no ¹⁴N in a molecule. Where water or a CH₃, NH₃ or NH₄ group turns, a measured coupling is an average, and can be far smaller."], "caution": "Some of these results are doubtful; see the notes after them.", "values": {"sites": {"C1": {"Vzz_1e21_V_per_m2": -2.51, "asymmetry": 0.99}, "C2": {"Vzz_1e21_V_per_m2": 2.65, "asymmetry": 0.37}, "C3": {"Vzz_1e21_V_per_m2": 3.73, "asymmetry": 0.3}, "C4": {"Vzz_1e21_V_per_m2": 2.24, "asymmetry": 0.69}, "C5": {"Vzz_1e21_V_per_m2": 0.89, "asymmetry": 0.77}, "C6": {"Vzz_1e21_V_per_m2": 3.54, "asymmetry": 0.35}, "C7": {"Vzz_1e21_V_per_m2": 2.53, "asymmetry": 0.89}, "C8": {"Vzz_1e21_V_per_m2": 3.77, "asymmetry": 0.28}, "C9": {"Vzz_1e21_V_per_m2": -0.81, "asymmetry": 0.94}, "H1": {"Vzz_1e21_V_per_m2": 2.8, "asymmetry": 0.03, "isotope": "2H", "quadrupole_coupling_size_MHz": 0.193, "highest_NQR_line_MHz": 0.146}, "H2": {"Vzz_1e21_V_per_m2": 2.79, "asymmetry": 0.01, "isotope": "2H", "quadrupole_coupling_size_MHz": 0.193, "highest_NQR_line_MHz": 0.145}, "H3": {"Vzz_1e21_V_per_m2": 2.87, "asymmetry": 0.06, "isotope": "2H", "quadrupole_coupling_size_MHz": 0.198, "highest_NQR_line_MHz": 0.152}, "H4": {"Vzz_1e21_V_per_m2": 2.72, "asymmetry": 0.05, "isotope": "2H", "quadrupole_coupling_size_MHz": 0.188, "highest_NQR_line_MHz": 0.143}, "H5": {"Vzz_1e21_V_per_m2": 3.2, "asymmetry": 0.17, "isotope": "2H", "quadrupole_coupling_size_MHz": 0.221, "highest_NQR_line_MHz": 0.175}, "H6": {"Vzz_1e21_V_per_m2": 2.79, "asymmetry": 0.05, "isotope": "2H", "quadrupole_coupling_size_MHz": 0.193, "highest_NQR_line_MHz": 0.147}, "H7": {"Vzz_1e21_V_per_m2": 2.77, "asymmetry": 0.02, "isotope": "2H", "quadrupole_coupling_size_MHz": 0.191, "highest_NQR_line_MHz": 0.145}, "H8": {"Vzz_1e21_V_per_m2": 2.83, "asymmetry": 0.03, "isotope": "2H", "quadrupole_coupling_size_MHz": 0.196, "highest_NQR_line_MHz": 0.148}, "H9": {"Vzz_1e21_V_per_m2": 2.75, "asymmetry": 0.03, "isotope": "2H", "quadrupole_coupling_size_MHz": 0.19, "highest_NQR_line_MHz": 0.144}, "H10": {"Vzz_1e21_V_per_m2": 2.77, "asymmetry": 0.01, "isotope": "2H", "quadrupole_coupling_size_MHz": 0.192, "highest_NQR_line_MHz": 0.144}, "O1": {"Vzz_1e21_V_per_m2": -21.7, "asymmetry": 0.72, "isotope": "17O", "quadrupole_coupling_size_MHz": 13.5, "highest_NQR_line_MHz": 3.73}, "O2": {"Vzz_1e21_V_per_m2": -21.2, "asymmetry": 0.85, "isotope": "17O", "quadrupole_coupling_size_MHz": 13.1, "highest_NQR_line_MHz": 3.56}, "O3": {"Vzz_1e21_V_per_m2": -22.2, "asymmetry": 0.67, "isotope": "17O", "quadrupole_coupling_size_MHz": 13.7, "highest_NQR_line_MHz": 3.84}, "O4": {"Vzz_1e21_V_per_m2": -21.6, "asymmetry": 0.8, "isotope": "17O", "quadrupole_coupling_size_MHz": 13.3, "highest_NQR_line_MHz": 3.65}, "N1": {"Vzz_1e21_V_per_m2": -10.0, "asymmetry": 0.69, "Vzz_axis": "at 40° to its shortest bond (to C)", "isotope": "14N", "quadrupole_coupling_size_MHz": 4.95, "highest_NQR_line_MHz": 4.57}, "N2": {"Vzz_1e21_V_per_m2": -7.22, "asymmetry": 0.71, "Vzz_axis": "at 89° to the line to its nearest atom, an H", "isotope": "14N", "quadrupole_coupling_size_MHz": 3.57, "highest_NQR_line_MHz": 3.31}, "N3": {"Vzz_1e21_V_per_m2": -1.76, "asymmetry": 0.67, "Vzz_axis": "at 57° to its shortest bond (to O)", "isotope": "14N", "quadrupole_coupling_size_MHz": 0.869, "highest_NQR_line_MHz": 0.797}, "N4": {"Vzz_1e21_V_per_m2": -2.15, "asymmetry": 0.28, "Vzz_axis": "at 59° to its shortest bond (to O)", "isotope": "14N", "quadrupole_coupling_size_MHz": 1.06, "highest_NQR_line_MHz": 0.872}}}, "structure": {"cell": {"a": 6.946, "b": 8.082, "c": 9.933, "alpha": 67.07, "beta": 88.18, "gamma": 76}, "sites": [["C", "2i", 0.0055, 0.2594, 0.4971], ["C", "2i", 0.026, 0.3226, 0.3426], ["C", "2i", 0.1009, 0.7028, 0.7489], ["C", "2i", 0.1544, 0.8233, 0.4485], ["C", "2i", 0.2031, 0.1621, 0.9775], ["C", "2i", 0.2308, 0.228, 0.818], ["C", "2i", 0.25, 0.7893, 0.6894], ["C", "2i", 0.2786, 0.8478, 0.5391], ["C", "2i", 0.4085, 0.3013, 0.7626], ["H", "2i", 0.062, 0.1241, 1.002], ["H", "2i", 0.0829, 0.6542, 0.8654], ["H", "2i", 0.1717, 0.8696, 0.3321], ["H", "2i", 0.2123, 0.2686, 0.0174], ["H", "2i", 0.2451, 0.3305, 0.5463], ["H", "2i", 0.3255, 0.0422, 0.0368], ["H", "2i", 0.3706, 0.4338, 0.6677], ["H", "2i", 0.3977, 0.9136, 0.4951], ["H", "2i", 0.4854, 0.3204, 0.8471], ["H", "2i", 0.5124, 0.2028, 0.7276], ["O", "2i", 0.183, 0.4744, 0.1414], ["O", "2i", 0.2991, 0.4325, 0.3548], ["O", "2i", 0.3525, 0.7693, 0.9141], ["O", "2i", 0.4911, 0.0985, 0.2748], ["N", "2i", 0.0998, 0.2137, 0.7366], ["N", "2i", 0.1304, 0.2737, 0.5902], ["N", "2i", 0.1776, 0.4153, 0.2747], ["N", "2i", 0.3786, 0.8209, 0.7831]], "relaxed_in": "r²SCAN+rVV10", "starting_structure": "a measured one from the Crystallography Open Database"}, "ground_state": {"method": "r²SCAN+rVV10", "program": "dft", "energy_above_hull_meV_per_atom": 462, "magnetic_order": "none"}, "notes_on_the_results": {"notes": ["By Löwdin's projections, N1's p orbital along the axis of Vzz holds 1.57 electrons, and the two across it 1.11 each on average; N2's p orbital along the axis of Vzz holds 1.55 electrons, and the two across it 1.19 each on average; N4's p orbital along the axis of Vzz holds 1.13 electrons, and the two across it 1.06 each on average. These counts move charge from anions to cations, so they compare only between sites with like neighbours, and to about 0.03 electron. In our tests such counts followed large changes of a gradient, but not always those of about 10%.", "Where the asymmetry is near 1, Vzz's sign and axis say little.", "The remaining notes are on the crystal's structure and ground state.", "In our tests on crystals of molecules, so narrow a gap in r²SCAN+rVV10 was typically 25 to 40% narrower than HSE06's, which may itself be too narrow."]}, "run_times": {"this_property": ["r²SCAN+rVV10 single point with electric field gradients (54 atoms, 96 k-points): 23 s on 16 vCPUs (AMD EPYC).", "r²SCAN+rVV10 single point (54 atoms, 96 k-points): 40 s on 16 vCPUs (Intel Xeon).", "Together these used 17 vCPU-minutes."]}}